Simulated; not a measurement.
{"formula": "KPtSn3", "space_group": "I4mm", "property": "Mössbauer parameters", "of": {"nucleus": "119Sn"}, "method": {"name": "r²SCAN", "program": "dft", "known_error": "In our tests its isomer shifts missed 27 measured ones by 0.12 mm/s on average, and its splittings were typically a quarter off, and too large for tin(II)."}, "notes": ["The parameters are for atoms at rest. Velocities are for the γ ray of 23.87 keV. The splitting has the sign of eQVzz, for the excited level's tabulated quadrupole moment Q of −132 mb (Stone, IAEA, INDC(NDS)-0833, 2021). A site's number counts its element's sites in the structure's order.", "The isomer shift is against CaSnO₃ or SnO₂, from the density at the nucleus by a straight line that is fitted to the measured shifts of 27 sites. How well it ranks similar crystals hasn't been tested.", "Spin–orbit coupling is left out, which can move the gradients at and beside Pt and Sn. In our tests it moved some heavy elements' by next to nothing, and Bi's in Bi₂Se₃ by over half."], "values": {"sites": {"Sn1": {"isomer_shift_mm_per_s": 2.25, "quadrupole_splitting_mm_per_s": 1.06, "Vzz_1e21_V_per_m2": -12.7, "asymmetry": 0, "Vzz_axis": "along c (towards a neighbouring Pt)"}, "Sn2": {"isomer_shift_mm_per_s": 2.28, "quadrupole_splitting_mm_per_s": -1.47, "Vzz_1e21_V_per_m2": 17.8, "asymmetry": 0.02, "Vzz_axis": "at right angles to c"}}, "mean_isomer_shift_mm_per_s": 2.27}, "structure": {"cell": {"a": 4.882, "c": 11.265}, "sites": [["K", "2a", 0, 0, 0], ["Pt", "2a", 0, 0, 0.3548], ["Sn", "2a", 0, 0, 0.5877], ["Sn", "4b", 0, 0.5, 0.2542]], "relaxed_in": "r²SCAN", "starting_structure": "a calculated one from the Alexandria database"}, "ground_state": {"method": "r²SCAN", "program": "dft", "energy_above_hull_meV_per_atom": 17, "magnetic_order": "none"}, "notes_on_the_results": {"notes": ["By Löwdin's projections, Sn1's valence shell holds 1.55 s and 2.72 p electrons, of which the p orbital along the axis of Vzz holds 0.98 electrons, and the two across it 0.87 each on average; Sn2's valence shell holds 1.57 s and 2.61 p electrons, of which the p orbital along the axis of Vzz holds 0.71 electrons, and the two across it 0.95 each on average. These counts move charge from anions to cations, so they compare only between sites with like neighbours, and to about 0.03 electron. In our tests such counts followed large changes of a gradient, but not always those of about 10%. In a few test crystals an s electron was worth about +3.6 mm/s of shift, and a p electron −0.4."]}, "run_times": {"this_property": ["r²SCAN single point with electric field gradients (5 atoms, 3,200 k-points): 26 s on 16 vCPUs (Intel Xeon).", "r²SCAN single point with electric field gradients (5 atoms, 1,600 k-points): 44 s on 4 vCPUs (Intel Xeon).", "r²SCAN single point (5 atoms, 600 k-points): 21 s on 4 vCPUs (Intel Xeon).", "Together these used 11 vCPU-minutes."]}}